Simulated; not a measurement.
{"title": "Diffusion of Li through Os, by vacancies", "series": ["Guests in Os, on the host's site", "Li in elemental metals, on the host's site"], "method": "Plane-wave PAW DFT in our DFT code, in a neutral periodic cell of the ideal crystal, of fixed size, at 0 K, with no zero-point energy or spin–orbit coupling. The learned potential PET-OMat-S 1.0 proposed starting structures, and gives none of the values. r²SCAN relaxed them with quicker settings: a 3×3×2 k-mesh, a smearing of 0.2 eV, coarser grids, larger cores for a host's late metals, and plane waves that fade out around 390 eV. r²SCAN's energies are single points at those structures, on a 6×6×5 mesh (interpolated from a coarser one) with that cutoff at 570 eV and a search for lower electronic and magnetic states, and are extrapolated from a smearing of 0.1 eV to none. PBEsol, RPBE and optB86b-vdW gave single points on the coarse mesh, with spin only where r²SCAN has moments and with those structures stretched to each one's own lattice, and take r²SCAN's correction for the mesh.", "search": "The potential found 7 forms and tried 27 paths between them. r²SCAN then made 8 relaxations, screened the saddles that could matter by single points, and made 6 climbing-image elastic bands, from bent starts. No saddle's vibrations were calculated. The search allows one vacancy, within 4.9 Å of the guest, and at most one host atom on a wrong site, so it leaves out clusters of vacancies. This is diffusion through the perfect lattice, while in a real film grain boundaries are often much faster.", "definitions": "The migration barrier is the highest saddle of the lowest path found on which the guest can travel without end, over the defect's lowest form. The pair has to travel as a whole, so the vacancy must also get round the guest, or leave it and come back. A binding energy is positive where the two attract. The activation energies are the highest saddle over the lone guest on its site, with and without the cost of making the vacancy, and hold at low temperature while few guests are paired. But where a vacancy costs less than the binding energy, most guests on these sites are paired in equilibrium, so the one with equilibrium vacancies counts from the pair, and equals the migration barrier. Clusters aren't allowed for. A guest that prefers another sort of site has to pay that difference too. A removed host atom joins the host. A relaxation volume is by how much the defect would swell the crystal at a fixed shape (which the bulk modulus also assumes), and directions are on the conventional cell's three axes.", "known_errors": "Against measurements, the main method's activation energies were 7% off on average (0.23 eV, and at worst 32% too low, for Pt in Pt) for self-diffusion in 9 metals, and 6% off on average (0.22 eV, and at worst 17% too high, for Al in Zr) for 14 solutes in Ni, W, Ti and Zr. Differences between guests in one host were off by 0.28 eV, which is 74% of their mean size, and 10 of the 11 over 0.3 eV had the right sign. That misses our mark for the differences. The barrier wasn't checked apart from the other terms. In tests, a final mesh 1.6 times as dense moved 9 barriers by 0.01 eV on average (0.4% of their size, and 0.03 eV at most), and 21 vacancies' formation energies by 0.03 eV on average (1.4% of their size, and 0.13 eV at most). Cells of twice the size moved 14 barriers by 0.09 eV on average (3.0% of their size, and 0.39 eV at most), and 12 vacancies' formation energies by 0.07 eV on average (2.3% of their size, and 0.29 eV at most). VASP in our DFT code's place moved 7 barriers by 0.01 eV on average (0.3% of their size, and 0.02 eV at most), and 4 vacancies' formation energies by 0.01 eV on average (0.3% of their size, and 0.02 eV at most). The search can miss a lower path or form. Of 53 routes that a test searched again, twice as hard and with other potentials, 4 ended with a saddle or a resting form over 0.1 eV lower, and 2 with one that much higher, by up to 23% of the barrier. Binding energies are less sure in proportion. The denser mesh moved 7 of them by 0.03 eV on average (9% of their size, and 0.06 eV at most), and the larger cells moved 10 by 0.04 eV (10%, and 0.14 eV at most).", "host": {"name": "Os", "structure": "hexagonal close-packed", "space_group": "P6_3/mmc (194)", "r²SCAN lattice constants, Å": [2.738, 2.738, 4.318], "r²SCAN bulk modulus, GPa": 427, "supercell": "96 sites, at least 10.95 Å from their images"}, "values": {"migration barrier, eV": {"r²SCAN": 2.79, "PBEsol": 2.82, "RPBE": 2.63, "optB86b-vdW": 2.65}, "vacancy's formation energy, eV": {"r²SCAN": 3.27, "PBEsol": 3.48, "RPBE": 3.08, "optB86b-vdW": 3.31}, "activation energy with equilibrium vacancies, eV": {"r²SCAN": 5.84, "PBEsol": 6.07, "RPBE": 5.5, "optB86b-vdW": 5.76}, "binding energy of the lowest pair, eV": {"r²SCAN": 0.22, "PBEsol": 0.22, "RPBE": 0.2, "optB86b-vdW": 0.2}, "activation energy at a fixed concentration of vacancies, eV": {"r²SCAN": 2.57, "PBEsol": 2.59, "RPBE": 2.43, "optB86b-vdW": 2.46}, "r²SCAN binding energy of a pair 4.71 Å apart, partly with the quicker settings, eV": 0.05, "the path's highest hop that moves the guest": {"in which": "the guest moves 2.56 Å", "its top over the lowest pair, eV": {"r²SCAN": 0.74, "PBEsol": 0.78, "RPBE": 0.73, "optB86b-vdW": 0.75}}, "directions": "That barrier is for travel in all three dimensions.", "agreement": "r²SCAN, PBEsol, RPBE and optB86b-vdW put the migration barrier from 2.63 to 2.82 eV, a spread of 7% of r²SCAN's value."}, "rates": {"about": "Each is log₁₀ of a rate in s⁻¹, as ν exp(−E/kT) with that functional's energy. ν is 3.2 THz, the frequency in a sine-shaped well of the limiting hop's r²SCAN height, length and mass. That leaves out the entropy and the number of equivalent hops, which can add two or more decades, and an error of 0.1 eV is 0.75 decades at 400 °C.", "one pair's passages over the highest saddle": {"100 °C": {"r²SCAN": -25.1, "PBEsol": -25.6, "RPBE": -23.0, "optB86b-vdW": -23.3}, "400 °C": {"r²SCAN": -8.4, "PBEsol": -8.6, "RPBE": -7.2, "optB86b-vdW": -7.4}, "800 °C": {"r²SCAN": -0.6, "PBEsol": -0.7, "RPBE": 0.2, "optB86b-vdW": 0.0}}, "one guest atom's, with equilibrium vacancies": {"100 °C": {"r²SCAN": -66.4, "PBEsol": -69.5, "RPBE": -61.8, "optB86b-vdW": -65.3}, "400 °C": {"r²SCAN": -31.2, "PBEsol": -33.0, "RPBE": -28.7, "optB86b-vdW": -30.6}, "800 °C": {"r²SCAN": -14.9, "PBEsol": -16.0, "RPBE": -13.3, "optB86b-vdW": -14.6}}}, "the lowest form, in r²SCAN": {"form": "The guest is on a site of Os, 0.06 Å from its centre. Empty site: Os (2.6 Å from the guest).", "guest's nearest atoms' distances, Å": {"Os": [2.66, 2.66, 2.7, 2.7, 2.71, 2.73, 2.73, 2.73, 2.73, 2.78, 2.78]}, "guest's Bader charge, e": 0.84, "guest's Bader volume, Å³": 2.8, "guest's moment, μB": 0.0, "relaxation volume, Å³": -5.3, "atoms around the guest (x y z from it, Å)": "Os -0.05 1.58 2.14; Os -1.39 -0.75 2.14; Os 2.70 -0.02 -0.05; Os 1.36 -2.33 -0.05; Os 1.33 -0.77 -2.23; Os -0.04 1.59 -2.22; Os -1.39 -0.76 -2.22; Os 1.33 2.38 -0.02; Os -1.40 -2.35 -0.02; Os -1.41 2.40 -0.04; Os -2.78 0.02 -0.04"}, "the highest saddle, in r²SCAN": {"on a hop in which": "an atom of Os moves 2.68 Å", "that atom's nearest atoms' distances, Å": {"Li": [2.4], "Os": [2.43, 2.51, 2.55, 2.82, 2.88]}, "guest's nearest atoms' distances, Å": {"Os": [2.4, 2.53, 2.57, 2.58, 2.62, 2.65, 2.69, 2.7, 2.7, 2.81, 2.93]}, "guest's Bader charge, e": 0.82, "guest's Bader volume, Å³": 2.6, "guest's moment, μB": 0.0, "relaxation volume, Å³": -4.4, "atoms around the guest (x y z from it, Å)": "Os 2.09 -0.37 1.12; Os -1.17 -0.83 -2.08; Os -2.57 -0.04 0.10; Os 0.23 1.54 -2.07; Os -1.16 2.35 0.11; Os -1.11 -0.81 2.27; Os -1.16 -2.43 0.12; Os 0.28 1.48 2.24; Os 1.61 -0.79 -2.02; Os 1.62 2.29 0.13; Os 1.55 -2.49 0.07"}, "path": {"about": "Energies here are r²SCAN's with the quicker settings, over form A, which is the lowest with the final ones. These hops can be repeated without end, and each round advances the guest by 2.16 Å along [0 0 1] on average.", "forms": {"A": {"energy, eV": 0.0, "form": "The guest is on a site of Os, 0.06 Å from its centre. Empty site: Os (2.6 Å from the guest)."}, "B": {"energy, eV": 0.11, "form": "The guest is on a site of Os, 0.05 Å from its centre. Empty site: Os (2.7 Å from the guest)."}}, "hops": [{"from": "A", "to": "B", "in which": "an atom of Os moves 2.68 Å", "top, eV": 2.84}, {"from": "B", "to": "A", "in which": "an atom of Os moves 2.68 Å", "top, eV": 2.84}, {"from": "A", "to": "A", "in which": "the guest moves 2.56 Å", "top, eV": 0.76}]}, "run_times": ["r²SCAN relaxation of the perfect supercell, in our DFT code (96 atoms): 90 s on 16 vCPUs (AMD EPYC).", "r²SCAN single points at the full cutoff, on the fine mesh with a search for lower electronic states, and on the coarse mesh, in our DFT code, 2 runs (95 to 96 atoms): 1,422 to 1,762 s each on 16 vCPUs (AMD EPYC).", "single points in PBEsol, RPBE, optB86b-vdW, in our DFT code, 2 runs (95 to 96 atoms): 238 to 382 s each on 8 vCPUs (AMD EPYC).", "relaxations of a reference crystal or molecule in each functional, in our DFT code, 4 runs (2 atoms): 10 to 21 s each on 8 vCPUs (AMD EPYC).", "a search for forms and paths with the learned potential PET-OMat-S 1.0, which only proposes structures (95 atoms): 197 s on 8 vCPUs (Intel Xeon).", "a stretch of the search for the lowest path, which is many r²SCAN relaxations and elastic bands, in our DFT code (95 atoms): 124 s on one H100.", "r²SCAN single points at the full cutoff, on the fine mesh with a search for lower electronic states, and on the coarse mesh, in our DFT code, 6 runs (95 to 96 atoms): 38 to 73 s each on one H100.", "single points in PBEsol, RPBE, optB86b-vdW, in our DFT code, 2 runs (95 to 96 atoms): 23 to 81 s each on one H100.", "a search for single sites' forms with the learned potential PET-OMat-S 1.0, which only proposes structures, 2 runs (95 to 96 atoms): 48 to 122 s each on 4 vCPUs (AMD EPYC).", "r²SCAN relaxations of one site, in our DFT code, 2 runs (95 to 96 atoms): 135 to 319 s each on 8 vCPUs (AMD EPYC, Intel Xeon Platinum 8259CL)."]}